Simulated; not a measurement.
{"what": "The least recoil energy that knocks Ti off a surface, as in sputtering and in the ion step of plasma atomic layer etching", "surface": "bare TiN(100), then modified (N replaced by O: 1 in the cell, or 1.4 per nm²)", "kick": "It's given to the Ti atom, along the outward normal.", "series": "Other records change the material, its ending, the modifier, its coverage, the kicked atoms or the angle.", "method": "Born–Oppenheimer molecular dynamics in plane-wave PAW DFT, with r²SCAN in VASP, a cutoff of 400 eV and no dipole correction. It has a shifted 2×2 mesh, Gaussian smearing of 0.2 eV, whose free energy it follows, and the PAW files N, O and Ti_pv.", "search": "The kicked atoms are given one common velocity, and the rest start still, at 0 K. Velocity Verlet moves them on VASP's forces, with no thermostat and a time step that keeps each move under about 0.1 Å. As bonds stretch, the electrons are solved again from spin-polarised starts, and a lower state is taken. A trial near the threshold then goes back to about where that state became the lower. The energy that it still gains is added to the outward motion of the kicked atoms and their ligands. A trial ends once the leading atom has turned back, or has come clear, with whatever it carries, by 2.5 Å more than the covalent radii's sum and at least 4 Å, or by 0.8 Å less once it's over the whole slab and pulled by under 0.2 eV/Å. One that does neither in 1.6 ps or 700 steps, or that nears the slab's next image, counts as not leaving. One that is clear counts as leaving if it has energy to spare. That is its kinetic energy along the normal, less the binding that remains and the numerical drift of the total energy, of which a hot molecule, or one with atoms that weren't kicked, is charged only its rise's share. The binding comes from the slab and the fragment calculated apart, each neutral and as it stands. Kicks are tried until one that takes it off and one that doesn't lie within 6%. That assumes that a stronger kick never does less, which can fail where the atom runs into others or can take them with it. Where that seemed likely, a weaker kick was tried too.", "limits": "This is one site and one direction, and counts only the first flight. What leaves is taken to be neutral, and the electrons stay in their lowest state that was found. Their total spin is free to change, which a real flight may be too quick for, and would then cost more. There are no vibrations, which would spread the threshold, and no spin–orbit coupling, which would lower it for a heavy open-shell atom. It isn't the ion energy at which sputtering begins, since an ion passes on only part of its energy, and that has to be turned outwards.", "check_against_measurements": "Three thresholds in r²SCAN were checked against electron-beam damage. A threshold's largest part is the energy to free an atom, which was checked by 24 elements' cohesive energies, without zero-point or spin–orbit terms. In r²SCAN those are a mean of 0.36 eV (6%) off, and the differences between elements 0.51 eV (25%), of which 94% have the right sign. The three thresholds meet the marks that were set beforehand, and those differences miss theirs, of 20%. Neither check has a surface of this sort, so it's unchecked.", "slab": "Ti₃₂N₃₁O, over 71 Å². The slab was cut from the bulk crystal, with 4 atomic layers. The lowest 2 are held at the bulk's places. The modified layer is the lowest, in r²SCAN+rVV10 in our DFT code, of those that learned potentials proposed after 6,695 trial structures. A plasma leaves a layer that is less ordered, and often thicker. Its lattice is r²SCAN+rVV10's, from our DFT code. Its free atoms were relaxed in r²SCAN in VASP, to a largest force of 0.03 eV/Å.", "threshold_in_r²SCAN": {"eV": 8.62, "between_eV": [8.392, 8.854], "found": "as the middle of those two kicks, to within 2.7%", "the_Ti_leaves_just_above_it_as": "Ti", "ratio_to_the_frozen_removal_energy": 0.98}, "the_kicked_atoms": {"about": "In r²SCAN, before the kick. Bonds are judged by distance, up to 1.25 times the covalent radii's sum, but none is counted between a compound's cations, and only one for an H on a non-metal. Bader's charges scatter by about 0.1 e between like atoms.", "kicked_mass_Da": 47.9, "depth_of_the_Ti_under_the_highest_atom_Å": 0.2, "bonds_to_the_rest_Å": {"Ti–N": [2.02, 2.04, 2.1, 2.1], "Ti–O": [2.22]}, "Bader_charges_e": {"the_kicked_Ti": 1.76, "mean_of_the_atoms_that_hold_it": {"N": -1.75, "O": -1.42}}}, "frozen_removal_energy": {"about": "The energy to take the kicked atoms far away with every atom frozen, theirs and the slab's, as single points on the r²SCAN structure. The slab and the free atoms are each neutral, and each the lowest that a few starting spins led to. The other methods start from r²SCAN's electronic states, and only rVV10 has long-range dispersion. Nothing relaxes, so it's more than a desorption energy.", "eV": {"r²SCAN": 8.79, "r²SCAN+rVV10": 9.1, "PBEsol": 10.27, "RPBE": 8.35}, "the_methods": "agree that it costs energy", "spread_eV": 1.93, "spread_%_of_r²SCAN's": 21.9, "moments_in_r²SCAN_μB": {"free Ti": 4, "the slab that is left": 0.0}, "note": "That is r²SCAN's lowest state of the free atom, but the real one's has 2 unpaired electrons, by ASE's table."}, "trials_in_r²SCAN": [{"kick_eV": 8.392, "outcome": "the Ti turned back", "after_fs": 328, "steps_calculated": 127, "highest_rise_Å": 4.1, "gained_by_changes_of_spin_state_eV": 0.04, "drift_of_the_total_energy_%_of_the_kick": -0.8}, {"kick_eV": 8.854, "outcome": "Ti leaves", "after_fs": 154, "steps_calculated": 66, "highest_rise_Å": 4.27, "kinetic_energy_along_the_normal_eV": 0.55, "spare_eV": 0.31, "drift_of_the_total_energy_%_of_the_kick": 0.1}, {"kick_eV": 12.6, "outcome": "Ti leaves", "after_fs": 84, "steps_calculated": 51, "highest_rise_Å": 4.29, "kinetic_energy_along_the_normal_eV": 4.1, "binding_that_remains_eV": 0.16, "spare_eV": 3.96, "gained_by_changes_of_spin_state_eV": 0.06, "drift_of_the_total_energy_%_of_the_kick": -0.1}], "the_slowest_flight_that_left": {"about": "In r²SCAN, after the kick of 8.854 eV. The rise, the kinetic energy and the pull are along the normal, for the centre of mass of the kicked atoms with any ligands that hung on them, less any that have broken away. Their moment is that within the PAW spheres, which hold only part of it.", "columns": ["fs", "rise_Å", "kinetic_energy_eV", "the_cell's_potential_energy_eV", "pull_back_eV_per_Å", "moment_μB"], "rows": [[9.01, 0.53, 7.89, 0.95, 2.1, 0.8], [18.96, 1.06, 6.38, 2.39, 3.55, 1.25], [28.37, 1.5, 4.66, 3.95, 3.92, 1.61], [42.15, 2.03, 2.81, 5.56, 3.11, 1.93], [58.84, 2.52, 1.67, 6.55, 1.6, 2.28], [81.29, 3.04, 1.06, 7.32, 0.77, 2.42], [106.56, 3.52, 0.75, 7.55, 0.55, 2.47], [137.43, 4.02, 0.59, 7.71, 0.31, 2.5]], "hardest_pull_eV_per_Å": 3.99, "at_a_rise_of_Å": 1.42, "as_Ti_comes_clear": {"angle_from_the_normal_deg": 22, "kinetic_energy_of_its_sideways_motion_eV": 0.09, "kinetic_energy_of_the_slab_eV": 0.44, "largest_move_of_an_atom_of_the_slab_Å": 0.16}}, "least_energy_of_a_particle_that_could_give_the_kick": {"about": "By the kinematics of one elastic head-on collision, from the r²SCAN threshold. They hold only for one direct hit from behind the atom, as by an electron that has crossed a thin foil, and aren't thresholds for a plasma's ions.", "an_ion_eV": {"He": 30.3, "Ne": 10.3, "Ar": 8.69, "Kr": 9.32, "Xe": 11.0}, "an_electron_keV": 162.0}, "tests_of_the_method": {"The frozen removal energy in r²SCAN on a shifted 4×4 mesh": {"eV": 8.91, "difference_eV": 0.12, "difference_%": 1.3}}, "structure": {"about": "In Å, with atoms counted from 0.", "cell": [[8.449, 0.0, 0.0], [0.0, 8.449, 0.0], [0.0, 0.0, 20.4]], "symbols": ["Ti", "Ti", "Ti", "Ti", "Ti", "Ti", "Ti", "Ti", "N", "N", "N", "N", "N", "N", "N", "N", "Ti", "Ti", "Ti", "Ti", "Ti", "Ti", "Ti", "Ti", "N", "N", "N", "N", "N", "N", "N", "N", "Ti", "Ti", "Ti", "Ti", "Ti", "Ti", "Ti", "Ti", "N", "N", "N", "N", "N", "N", "N", "N", "Ti", "Ti", "Ti", "Ti", "Ti", "Ti", "Ti", "Ti", "N", "N", "N", "N", "N", "N", "N", "O"], "positions": [[2.112, 4.224, 2.0], [4.224, 6.336, 2.0], [2.112, 0.0, 2.0], [4.224, 2.112, 2.0], [6.336, 4.224, 2.0], [0.0, 6.336, 2.0], [6.336, 0.0, 2.0], [0.0, 2.112, 2.0], [4.224, 4.224, 2.0], [6.336, 6.336, 2.0], [4.224, 0.0, 2.0], [6.336, 2.112, 2.0], [0.0, 4.224, 2.0], [2.112, 6.336, 2.0], [0.0, 0.0, 2.0], [2.112, 2.112, 2.0], [4.224, 4.224, 4.112], [6.336, 6.336, 4.112], [4.224, 0.0, 4.112], [6.336, 2.112, 4.112], [0.0, 4.224, 4.112], [2.112, 6.336, 4.112], [0.0, 0.0, 4.112], [2.112, 2.112, 4.112], [6.336, 4.224, 4.112], [0.0, 6.336, 4.112], [6.336, 0.0, 4.112], [0.0, 2.112, 4.112], [2.112, 4.224, 4.112], [4.224, 6.336, 4.112], [2.112, 0.0, 4.112], [4.224, 2.112, 4.112], [6.337, 4.224, 6.312], [-0.019, 6.356, 6.281], [6.337, 0.0, 6.192], [-0.019, 2.093, 6.281], [2.112, 4.224, 6.259], [4.243, 6.356, 6.281], [2.112, 0.0, 6.312], [4.244, 2.093, 6.281], [0.006, 4.224, 6.262], [2.112, 6.331, 6.262], [-0.005, 0.0, 6.261], [2.112, 2.118, 6.262], [4.218, 4.224, 6.262], [6.337, 6.342, 6.261], [4.23, 0.0, 6.261], [6.337, 2.107, 6.261], [0.031, 4.225, 8.297], [2.112, 6.306, 8.297], [0.107, 0.0, 8.295], [2.112, 2.143, 8.297], [4.193, 4.225, 8.297], [6.337, 6.228, 8.294], [4.118, 0.0, 8.295], [6.337, 2.221, 8.294], [2.112, 0.0, 8.492], [4.243, 2.094, 8.466], [8.43, 2.094, 8.466], [6.337, 4.224, 8.491], [-0.019, -2.094, 8.466], [4.243, 6.355, 8.467], [2.112, 4.225, 8.47], [-2.112, 0.0, 8.351]], "held_atoms": [0, 1, 2, 3, 4, 5, 6, 7, 8, 9, 10, 11, 12, 13, 14, 15, 16, 17, 18, 19, 20, 21, 22, 23, 24, 25, 26, 27, 28, 29, 30, 31], "kicked_atoms": [50], "direction_of_the_kick": [0, 0, 1], "moves_of_over_0.2_Å_by_the_end_of_the_trial_at_8.854_eV": {"Ti 50": [0.62, 0.01, 4.27]}}, "run_times": ["r²SCAN relaxation in VASP (64 atoms): 749 s on 32 vCPUs (AMD EPYC).", "single point in VASP (r²SCAN), 6 runs (63 to 64 atoms): 181 to 502 s each on 32 vCPUs (AMD EPYC).", "single points of a free atom or molecule in VASP, in several spin states (r²SCAN) (1 atoms): 1,972 s on 16 vCPUs (AMD EPYC).", "a leg of a r²SCAN trajectory in VASP, 12 runs (64 atoms): 2,874 to 5,205 s each on 32 vCPUs (AMD EPYC, Intel Xeon).", "single points in VASP (r²SCAN, r²SCAN+rVV10, PBEsol, RPBE), 2 runs (63 to 64 atoms): 180 to 274 s each on 32 vCPUs (AMD EPYC).", "single points of a free atom or molecule in VASP, in several spin states (r²SCAN, r²SCAN+rVV10, PBEsol, RPBE) (1 atoms): 1,097 s on 16 vCPUs (AMD EPYC).", "r²SCAN single point in VASP, with Bader's charges by critic2 (64 atoms): 191 s on 32 vCPUs (Intel Xeon)."]}